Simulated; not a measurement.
{"formula": "KAuPuS3", "space_group": "Cmcm", "property": "refractive index and optical absorption", "method": {"name": "r²SCAN+rVV10 by independent particles, moved to HSE06's gap, without excitons, local fields, phonons or spin–orbit coupling", "program": "dft", "known_error": "We have no test on magnets, and in our tests on 54 other crystals with direct gaps over 1.2 eV, it missed the refractive index measured below the gap by 3% on average."}, "notes": ["Spin–orbit coupling, which is left out, splits a partly filled f shell, and may change the gap and this spectrum markedly.", "The onsets share the error of HSE06's gap. We have no test on such magnets, and in our tests on four magnetic dioxides of actinides HSE06 missed the measured gap by 0.3 eV on average.", "The remaining notes are on the crystal's structure and ground state.", "A partly filled 5f shell has several states in r²SCAN, and a calculation can end in one that is up to 0.1 eV per atom above the lowest, with another gap and another ranking of the magnetic orders.", "r²SCAN puts the filled 5f levels of plutonium too high and the empty ones too low, so the real gap may be much wider than r²SCAN's.", "r²SCAN+rVV10 can choose the wrong magnetic order, or give one to a crystal that really has none."], "caution": "Some of these results are doubtful; see the notes after them.", "values": {"refractive_index_at_long_wavelengths": 2.73, "electronic_permittivity": 7.44, "refractive_index_at_589_nm": 2.92, "refractive_index_at_589_nm_by_polarisation": {"along a": 3.43, "along b": 2.55, "along c": 3.13}, "birefringence_at_long_wavelengths": 0.708, "birefringence_at_589_nm": 0.884, "abbe_number": null, "onset_of_direct_absorption_at_1_per_μm_eV": 1.59, "onset_above_band_gap_eV": 0.16, "onset_of_direct_absorption_at_10_per_μm_eV": 1.7, "direct_absorption_at_589_nm_per_μm": 39, "efficiency_of_an_ideal_solar_cell_0.5_μm_thick_by_direct_absorption_percent": 27.3}, "structure": {"cell": {"a": 4.083, "b": 13.878, "c": 10.33}, "sites": [["K", "4c", 0, 0.2654, 0.25], ["Au", "4c", 0, 0.5686, 0.25], ["Pu", "4a", 0, 0, 0], ["S", "4c", 0, 0.9418, 0.25], ["S", "8f", 0, 0.3725, 0.5347]], "relaxed_in": "r²SCAN+rVV10", "starting_structure": "a calculated one from the Alexandria database"}, "ground_state": {"method": "r²SCAN+rVV10", "program": "dft", "energy_above_hull_meV_per_atom": 5, "magnetic_order": "antiferromagnetic", "kind_of_order_is_decided_in_this_method": false}, "notes_on_the_results": {"notes": ["Every transition is moved up by 0.86 eV, which makes the least direct gap 1.46 eV, as in HSE06. The band gap in HSE06 is 1.43 eV, and without phonons nothing is absorbed between the two.", "The transition across r²SCAN+rVV10's least direct gap is forbidden or nearly so: its Kane energy 2|p|²/m is under 0.01 eV. The first transition at that point whose mean Kane energy is 1 eV or more lies 2.72 eV higher.", "Some polarisation reaches 1 per μm at 1.57 eV, and at 1.99 eV all of them do, a spread of 0.42 eV. By axis, it is first reached at 1.57 eV along a, 1.99 eV along b and 1.60 eV along c.", "Up to 8 eV, the mean ε₂, smoothed by 0.1 eV, has peaks of 8.1 at 2.1 eV and 6.8 at 5.5 eV.", "Light of 589 nm lies above the direct gap, so the index there is the real part of a complex one, which we haven't tested and which can change fast with the wavelength. The mean index doesn't rise from 656 nm to 486, where it is 3.19 and 2.08, so it has no Abbe number.", "Sunlight (AM1.5G) offers 31.7 mA/cm² above the band gap of 1.43 eV, of which a film 500 nm thick on a mirror, with no reflection at its front, absorbs 26.3. With only the radiative loss of a perfect absorber with that gap, a film's efficiency would be 27.3%. That is as uncertain as the absorption near the edge.", "The shift exceeds the gap that it corrects, so the strength of the absorption near the edge is uncertain. Where that absorption is strong, the index is uncertain too, even at long wavelengths. In a magnet one shift for all transitions is crude, and those within an ion's own shell, which colour many such crystals, are missing. With Pu, spin–orbit coupling could lower the edge by anything from almost nothing to about 1.2 eV, and no value from this spectrum is corrected for that. If p, d or f levels of Au and Pu form a band edge, spin–orbit coupling mixes them, which can brighten a weak or forbidden transition, though not one that parity forbids, and can shrink the spread between polarisations. r²SCAN+rVV10 misplaces the f levels of Pu, so the transitions from or to them are unreliable.", "The remaining notes are on the crystal's structure and ground state.", "The ground state's moments on plutonium are the spins alone, without the orbital moments that spin–orbit coupling brings. The real moments on plutonium, and their order, may be quite different, or they may vanish.", "The magnetic order is undecided, since the lowest states are too close to rank with confidence."]}, "run_times": {"this_property": ["HSE06 single point with band energies, 2 runs (24 atoms, 12 k-points, bands at 5 k-points, spin-polarised): 9.6 to 15 min each on 32 vCPUs (Intel Xeon).", "PBEsol+U single point, 2 runs (24 atoms, 6 k-points, spin-polarised): 35 s to 3.5 min each on 4 vCPUs (Intel Xeon).", "PBEsol+U search for the lowest filling of the orbitals (24 atoms, 6 k-points, spin-polarised, light settings): 3.4 min on 4 vCPUs (Intel Xeon).", "r²SCAN+rVV10 single point with independent-particle optics, 2 runs (24 atoms, 72 k-points, spin-polarised): 2.2 min (1 k-point for the optics, 84 empty bands) and 57 min (155 empty bands, k·p interpolation between the k-points) on 16 vCPUs (Intel Xeon).", "Together these used 29 vCPU-hours."]}}